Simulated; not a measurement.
{"formula": "Li2PdF6", "space_group": "P4_2/mnm", "property": "electronic permittivity and Born charges", "method": {"name": "HSE06 perturbation theory, with the ions held, on the structure from r²SCAN", "program": "dft", "known_error": "In our tests of HSE06 on 19 crystals without moments, the electronic permittivity was typically 2% from the measured one, and at worst 35% too low."}, "notes": ["The indices and the reflectance, at normal incidence, hold well below the gap and above the vibrations, and the polarisability is by Clausius and Mossotti's relation. A single permittivity is a mean over directions, and the single index and the reflectance follow from the mean electronic permittivity. The principal indices are listed lowest first, and the birefringence is their spread.", "Tensors have x along a and y in the plane of a and b, and a Born tensor is that of the atom at its site's listed position, with a row for each direction of the field. An element's sites are numbered in the structure's order.", "The structure's stability wasn't tested in HSE06.", "The remaining notes are on the crystal's structure and ground state.", "In our tests on compounds of Rh, Ir, Pd, Pt or Au with oxygen or a halogen, the gap in r²SCAN was typically 30 to 50% narrower than HSE06's, which may itself be too wide."], "structure": {"cell": {"a": 4.614, "c": 9.011}, "sites": [["Li", "4e", 0, 0, 0.3363], ["Pd", "2a", 0, 0, 0], ["F", "4f", 0.2939, 0.2939, 0], ["F", "8j", 0.3064, 0.3064, 0.3397]], "relaxed_in": "r²SCAN", "starting_structure": "a calculated one from the Materials Project"}, "values": {"electronic_permittivity": 2.64, "refractive_index": 1.63, "principal_refractive_indices": [1.604, 1.604, 1.666], "birefringence": 0.062, "reflectance_below_the_gap": 0.057, "electronic_polarisability_Å3_per_formula_unit": 8.1, "electronic_permittivity_tensor": [[2.57, 0, 0], [0, 2.57, 0], [0, 0, 2.78]], "born_charges_e": [{"site": "Li", "mean": 1.24, "tensor": [[1.22, 0.11, 0], [0.11, 1.22, 0], [0, 0, 1.26]]}, {"site": "Pd", "mean": 3.14, "tensor": [[3.01, 0.27, 0], [0.27, 3.01, 0], [0, 0, 3.39]]}, {"site": "F1", "mean": -0.96, "tensor": [[-1.19, -0.72, 0], [-0.72, -1.19, 0], [0, 0, -0.49]]}, {"site": "F2", "mean": -0.92, "tensor": [[-0.77, -0.3, -0.38], [-0.3, -0.77, -0.38], [-0.4, -0.4, -1.23]]}]}, "ground_state": {"method": "r²SCAN", "program": "dft", "energy_above_hull_meV_per_atom": 0, "magnetic_order": "none"}, "run_times": {"this_property": ["HSE06 single point (18 atoms, 32 k-points): 11 s on 16 vCPUs (AMD EPYC).", "HSE06 DFPT permittivity and Born charges with their ground state (18 atoms, 32 k-points, further k-points of its own for the field's response): 69 s on 16 vCPUs (AMD EPYC).", "Together these used 21 vCPU-minutes."]}}